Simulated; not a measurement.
{"film": "NiSi2", "face": "NiSi₂(111)", "precursor": "Ni(EtCp)2", "co_reactants": ["Si2H6"], "abbreviations": {"EtCpH": "1-ethylcyclopentadiene, C7H10", "EtCp": "ethylcyclopentadienyl, C7H9"}, "about": "A calculated cycle of thermal atomic layer deposition (ALD), in growth on one face of the film itself, so it says nothing of nucleation on another material. Its values are calculated, and use a measurement only where they say so. The precursor and the process may never have been tried, and volatility wasn't calculated. * marks an adsorbed species, (g) a gas and (s) a solid. Formulas show which atoms are joined, and no multiple bonds.", "caveat": "In rev-vdW-DF2's tests of this slab with Cl, CO and an adatom, a finer k-mesh than the energies' moved an energy of adsorption by up to 0.02 eV (2.5%), a wider cell (where the site was the same) by 0.009 eV (1.1%), and more held layers by 0.01 eV (1.2%), where the percentages are of those energies' mean size.", "series": ["Thermal ALD on NiSi₂(111) with Si2H6, in which the metal's precursor changes", "Thermal ALD on NiSi₂(111) from Ni(EtCp)2, in which the co-reactant changes", "Thermal ALD from Ni(EtCp)2 and Si2H6, in which the film or its face changes"], "conditions": "Ni(EtCp)2 at 10 Pa for 2 s, then Si2H6 at 100 Pa for 10 s, each followed by 5 s in vacuum.", "method": {"slab": "The slab was cut from the crystal at rev-vdW-DF2's lattice (a = 5.437 Å), and is 10.9 Å thick, with its lowest 50% of atoms held and Si outermost. In rev-vdW-DF2 it had the lowest surface energy of 18 endings of 9 low-index faces that aren't polar, each in its smallest cell, at chemical potentials midway between those of the film's equilibria with its two neighbouring solids.", "dft": "Plane-wave PAW DFT in our DFT code. Each adsorbed fragment and each step was calculated alone on a slab about 11 to 14 Å wide. Learned potentials proposed poses and paths, and rev-vdW-DF2 gave the structures and the adsorbates' harmonic vibrations. r²SCAN+rVV10, optB88-vdW and RPBE are single points on those. optB88-vdW is close kin to rev-vdW-DF2, so their agreement shows little. RPBE has no dispersion, and can leave a molecule unbound on those structures, which acts as a false barrier to its landing, so its kinetics means little for bulky precursors.", "network": "The steps were listed by rule: the loss of each ligand, the scissions of small fragments, chosen transfers of H and of ligands, and the ways to volatile products. A step outside that list may be faster. A metal complex or silane that any of our cycles doses is taken only in the pose in which it lands, even where a step makes it on the face. Some have a form that is lower by 0.2 to about 2 eV, so such a step can be far too slow. A larger ligand breaks down only by the one or two routes that a rough search with the learned potential PET-MAD found easiest, and takes H in one order. That choice matters: for one Ru precursor, adding other cycles' carbon fragments cut the growth 7 to 600 times, and the precursor's own deposition thousands of times.", "rates": "Harmonic transition-state theory, on the adsorbates' own modes less a saddle's lowest, with those under 50 cm⁻¹ raised to that, and ideal gases with their full entropy. There's no tunnelling, and equivalent paths count once. Diffusion and a molecule's landing in its adsorbed state are assumed to have no barrier. An atom joins or leaves a solid, with no barrier, as a bare adatom. On a flat face a lone one usually lies well above the solid, so the last ligand may leave more easily at a real step or island. A metal atom can also do so with one of the face's O, as at a kink, and in a further run with one halogen. Either can give etching, which may or may not be real. Where DFT's layers of a compound film's own elements, or of Al or Zn, gather into islands, atoms also pass straight between those and the solids, which can speed etching as well as growth, though a step's values are a lone adatom's. Other atoms first have to leave theirs.", "simulation": "Our own mean-field rate equations, with 15 sites a nm² and nothing fitted to measurements, ran from the clean face for up to 100 cycles. Residues can go on building up for thousands, so even a growth that isn't marked as still changing may later fall, or stop. By-products never return, one with a metal, Si or B but no C or H leaves no faster than its vapour pressure in that functional allows (where it isn't also a reactant, and the calculated solids and 100 Pa of O2 can make it up; RPBE's is often many powers of ten above the others', and can give false etching), and the face keeps its structure. In a cycle, residues stay on top and block the face, and a solid that their chemical potentials favour is only noted. The precursor was also run by itself, on the steps that all its cycles on this face share, and once more with its metal's carbides, nitrides, oxides and phosphides free to grow and one atomic layer of the film within reach. Any carbon of its own can also become graphite, with no barrier, in a third such run, and in no other. In those three its own O, and its N except on a nitride, are crowded as its other fragments are. No other solid has a surface of its own, so the model can miss the growth of an oxide that ends a real window. The cycles ended sooner only where they repeated exactly, or were very slow to integrate. Any others are marked as still changing if their deposit varied by over 5% plus 0.005 atoms a nm² in the last 30, unless they swing. A swing's mean can depend on the time steps. The metal and each calculated compound of the film's two elements can grow, with no barrier to nucleation or to mixing, though a bare metal atom reaches a compound only through its pure solid, and one atomic layer of the earlier film can react in each cycle, or in the whole of a reactant's run by itself. Many windows rest on that depth. Si or B that nothing takes up stays adsorbed, so its dose limits itself by assumption. Bare foreign adatoms that are under 1e-20 a site name no solid, unless the face also holds islands of them, or bare carbon chains.", "crowding": "A fragment's binding weakens as in DFT's layers of it, or of one with the same two or more atoms other than H, and steeply beyond the densest, which a small cell can make too sharp for a large ligand. Any other, and NH3, is raised by the layer's spreading pressure times its van der Waals footprint, and if it's volatile by at most its binding. Any attraction in DFT's layers is left out, unless single atoms gather into islands. A gas with a calculated vapour pressure counts as volatile above 1e-4 Pa, a sharp switch that can itself start or stop the growth. Only this cycle's own layers lend their curves, so another cycle on this face may crowd the same fragment differently. A molecule that may lie on top of the layer takes almost no room, so one that evaporates slowly can pile up past a layer. A metal complex's saddle is raised as its reactants are, and any other by the mean of its two sides. There are no hydrogen bonds between unlike species, so NH3 and H2O are hindered too much. In 5678 of our rev-vdW-DF2 calculations of a fragment or a saddle in a layer of another, made after this rule was chosen, the mean rise was 0.52 eV, and 0.80 eV by this rule, whose mean error was 0.50 eV (77% of the rises' mean size). 40% of those layers were of O, CO, Cl or F, and 75% on pure metals. A full layer can jam, since a step's products need their whole size in it, which can give a false lack of growth. Growth can be very sensitive to those sizes: making one residue 7% smaller cut one cycle's a hundredfold, and giving fragments that differ only in H their own sizes, in place of one, moved some onsets by over 200 K, in several functionals alike. The model also assumes that H crowds only H, that bare metal atoms crowd only each other, that a co-reactant's own O, N, halogen, Si, B, Al or Zn species crowd only each other (but for O beside a halide or oxide precursor), and that all the rest crowd each other. In DFT's layers those groups do crowd each other. The assumption stands in for a real layer's defects and for reactions on top of it, so the groups' amounts can add up to more than a real face holds. One further run has a single group. Where a layer was calculated in two cells, and its lone fragment binds more strongly in the wider one than in the narrower, that gain is left out, as is any smaller repulsion."}, "checks_against_measurements": ["This model missed our pass mark against published processes (70% of each outcome right, and temperatures within 50 K, better than guessing their median and 75% in order). So did an earlier version, whose cases guided its changes. It ran at its own doses, on flat faces, and is fitted to no case, but wasn't built blind to any. Growth counted, self-limited or not, at any temperature that the paper tried, unless one foreign solid stayed favoured. The figures are rev-vdW-DF2's. Its new cases are too few for a pass. Of 6 processes that grew the metal, it grew it in 3, but all of those are just old cases with one more dose. In 6 that grew an oxide or a nitride, it grew no metal, but nothing else either. For 7 precursors, its temperatures of decomposition were a mean 219 K from the published ones (42% of the absolute temperature; +162 K with its sign), or 120 K (23%; +40 K) if their carbon can become graphite, against 85 K for guessing their median. Many of the published ones are only upper bounds, and one is disputed. On the old cases, which are no test of the changes, it grew the metal in 19 of the 24 that did (RPBE in 4, and rev-vdW-DF2 in 2 if every adsorbate crowds every other), and wrongly in 3 of the 11 that didn't. It was off by 78 K (16%; +58 K) in 18 lowest reported temperatures of growth, against 47 K for guessing, and by 267 K (50%; +255 K) in 8 of decomposition, or 126 K (24%; +37 K) with graphite, against 86 K. Temperatures outside 50 to 650 °C count as those ends, and without graphite 9 of the 15 precursors didn't decompose below 650 °C. Most of the processes that grew the metal burn the ligands of Ru, Rh or Ir, and none confirms the model's growth from a chloride, or of a silicide or an aluminide.", "Against the tabulated enthalpies of 26 whole reactions of 12 precursors (halides, carbonyls and RuO₄), for each molecule of precursor, the mean absolute error was 1.57 eV (47% of the mean size) in rev-vdW-DF2, 1.59 (47%) in r²SCAN+rVV10, 1.94 (57%) in optB88-vdW and 1.76 (52%) in RPBE. Every one was too far uphill in every method, so the methods' spread doesn't show this error. VASP repeated three of them in all but RPBE, and was a further 0.05 to 0.36 eV uphill (2% to 13% of the error). In rev-vdW-DF2, 93 differences between them of over 0.3 eV (5.1 on average) were 15% off, and 95% had the right sign. So rev-vdW-DF2 missed our pass mark (0.5 eV and 15%). For 3 that burn two precursors' ligands, the mean absolute error was 5.53 eV (8.9% of the mean size) in rev-vdW-DF2, 4.46 (7.1%) in r²SCAN+rVV10, 5.67 (9.1%) in optB88-vdW and 4.88 (7.8%) in RPBE. So rev-vdW-DF2 missed our pass mark (the same).", "Against 15 barriers of small molecules on Ru, Rh, Ir and NiAl, derived from measurements (three are those of functionals that match molecular beams, one of them RPBE), the mean absolute error was 0.41 eV (46% of the mean size) in rev-vdW-DF2, 0.50 (55%) in r²SCAN+rVV10, 0.35 (39%) in optB88-vdW and 0.16 (18%) in RPBE. On average rev-vdW-DF2 put the 7 from the gas 0.56 eV (77%) too low, the 5 splittings on the surface 0.29 eV (31%) too low and the 3 recombinations 0.28 eV (22%) too high. In rev-vdW-DF2, 29 differences between them of over 0.2 eV (0.87 on average) were 58% off, and 86% had the right sign. So rev-vdW-DF2 missed our pass mark (0.2 eV and 25%, with differences under 50% off and 85% right in sign). RPBE met it. Trends between faces are barely tested. No measured case had a halogen, a precursor or a large ligand, or was on Mo or a silicide.", "Against 9 binding energies of H, O and small molecules on Ru, Rh and Ir, derived from measurements, the mean absolute error was 0.33 eV (29% of the mean size) in rev-vdW-DF2, 0.49 (43%) in r²SCAN+rVV10, 0.33 (29%) in optB88-vdW and 0.29 (25%) in RPBE. In rev-vdW-DF2, all of them were too strong. RPBE's error is mostly that of NH₃ and two alkanes, which it binds too weakly or not at all. In rev-vdW-DF2, 7 differences between them of over 0.2 eV (0.61 on average) were 25% off, and 100% had the right sign. So rev-vdW-DF2 missed our pass mark (0.2 eV and 25%, with differences under 50% off and 85% right in sign). Trends between faces are barely tested. No measured case had a halogen, a precursor or a large ligand, or was on Mo or a compound."], "this_network": {"fragments": 63, "steps": {"with a saddle": 76, "with no saddle on their lowest proposed path": 2, "with an estimated top": 3}, "layers": 11}, "how_steps_are_given": "Each functional's list is the reaction energy and the barrier (electronic, in eV), and log10 of the rate constant per second at 200, 300 and 400 °C. All are for the bare face, and count from reactants that lie apart, so crowding changes them. A rate is the constant times each reactant's coverage, and a landing's is for one site at its dose's pressure. The bonds and the prefactor are rev-vdW-DF2's, and the prefactor goes with the electronic barrier at 300 °C. The lists of fastest steps rank only scissions, chosen transfers and desorption, and not additions or most other reverse steps, which may be faster.", "cycle": {"simulation": "rev-vdW-DF2's at 150 °C", "outcome": "self-limited growth", "its last cycle's balance for each Ni atom, to two figures, without traces but with side reactions, which an endless supply of gas can make huge": "Ni(EtCp)2(g) + Si2H6(g) → NiSi2(s) + 0.45 cyclo[C(CH2CH3)CH2CH2CH2CH](g) + 0.74 EtCpH(g) + 0.82 cyclo[C(CHCH3)CHCHCHCH](g) + 2.4 H2(g)", "route": "One closed route along that cycle's net flows, for one unit of NiSi2. Others run beside it, so its net reaction needn't be the balance.", "net": {"reaction": "Ni(EtCp)2(g) + Si2H6(g) → NiSi2(s) + EtCpH(g) + cyclo[C(CHCH3)CHCHCHCH](g) + 3 H2(g)", "electronic energy, and free energy at 200, 300 and 400 °C with each gas at 1 bar, in eV": {"rev-vdW-DF2": [-1.28, -3.12, -3.46, -3.81], "r²SCAN+rVV10": [-0.81, -2.65, -2.99, -3.34], "optB88-vdW": [-1.0, -2.84, -3.18, -3.53], "RPBE": [-1.1, -2.94, -3.28, -3.62]}, "agreement": "The functionals agree on the sign at 300 °C, where they differ by up to 0.47 eV, or 15% of its mean size.", "by_other_methods": {"about": "Enthalpy at 298 K, partly from measurement. The gases and the solid's free atoms are in each method, in Gaussians, with rev-vdW-DF2's vibrations. The atoms condense by their elements' measured enthalpies of sublimation (CRC Handbook, 2000), and a compound forms from its elements in rev-vdW-DF2. It has no spin–orbit coupling, whose lowering of a heavy atom would put deposition further downhill. No rate or simulation uses it. Against the tabulated enthalpies of 12 reductions of gaseous halides and oxides by H₂, the mean absolute error was 0.46 eV (20% of the mean size) in ωB97M-V, 0.55 (23%) in ωB97M(2) and 0.35 (15%) in CCSD(T). So ωB97M-V missed our pass mark (0.5 eV and 15%). On the 26 reactions by which the slabs' methods were checked, the mean absolute error was 0.72 eV (21% of the mean size) in ωB97M-V, 0.85 (25%) in ωB97M(2) and 0.32 (9.4%) in CCSD(T). On the 3 that burn ligands, the mean absolute error was 1.68 eV (2.7% of the mean size) in ωB97M-V, 1.68 (2.7%) in ωB97M(2) and 0.32 (2.1%) in CCSD(T) (on the 1 that gave a value). No scored case had Rh or Ir. The double hybrid ωB97M(2) can break down on Ni and Co complexes: it gives 4.0 eV for Ni(CO)4 → Ni + 4 CO, over twice CCSD(T)'s 1.9. No scored case had Co.", "enthalpy_at_25_°C_eV": {"ωB97M-V": -1.15, "ωB97M(2)": -0.28}}}, "doses": [{"dose": "Ni(EtCp)2", "sum": "Ni(EtCp)2(g) + 2 Si* → NiSi2(s) + EtCpH(g) + cyclo[C(CHCH3)CHCHCHCH](g)", "steps": [{"step": "Ni(EtCp)2(g) → Ni(EtCp)2*", "rev-vdW-DF2": [-1.56, 0.0, 3.7, 3.7, 3.6], "r²SCAN+rVV10": [-1.45, 0.0, 3.7, 3.7, 3.6], "optB88-vdW": [-1.65, 0.0, 3.7, 3.7, 3.6], "RPBE": [-0.11, 0.0, -3.0, -3.0, -2.9]}, {"step": "Ni(EtCp)2* → Ni(cyclo[C(CHCH3)CHCHCHCH])(EtCp)* + H*", "rev-vdW-DF2": [-1.51, 0.62, 8.2, 9.0, 9.7], "r²SCAN+rVV10": [-1.64, 0.68, 7.5, 8.5, 9.2], "optB88-vdW": [-1.59, 0.62, 8.1, 9.0, 9.7], "RPBE": [-0.67, 0.62, 8.2, 9.1, 9.7], "bonds_at_the_saddle": "C–H 1.62 Å", "log10_prefactor": 14.5}, {"step": "Ni(cyclo[C(CHCH3)CHCHCHCH])(EtCp)* → Ni(EtCp)* + cyclo[C(CHCH3)CHCHCHCH]*", "rev-vdW-DF2": [-0.72, 0.05, 12.0, 12.1, 12.2], "r²SCAN+rVV10": [-0.71, 0.05, 12.0, 12.1, 12.2], "optB88-vdW": [-0.6, 0.04, 12.1, 12.2, 12.3], "RPBE": [-0.84, 0.02, 12.4, 12.4, 12.4], "bonds_at_the_saddle": "Ni–C 2.87 Å", "log10_prefactor": 12.5}, {"step": "Ni(EtCp)* → Ni* + (EtCp)*", "rev-vdW-DF2": [0.32, 0.7, 5.7, 6.9, 7.8], "r²SCAN+rVV10": [0.36, 0.81, 4.5, 6.0, 7.0], "optB88-vdW": [0.27, 0.67, 6.0, 7.2, 8.1], "RPBE": [0.17, 0.68, 5.9, 7.2, 8.0], "bonds_at_the_saddle": "Ni–C 2.74 Å", "log10_prefactor": 13.1}, {"step": "(EtCp)* + H* → EtCpH*", "rev-vdW-DF2": [-0.22, 0.86, 4.4, 5.9, 7.0], "r²SCAN+rVV10": [-0.17, 0.94, 3.5, 5.2, 6.4], "optB88-vdW": [-0.15, 0.93, 3.7, 5.3, 6.5], "RPBE": [-0.07, 0.86, 4.4, 5.9, 7.0], "bonds_at_the_saddle": "C–H 1.50 Å", "log10_prefactor": 13.5}, {"step": "EtCpH* → EtCpH(g)", "rev-vdW-DF2": [1.46, 1.46, 4.0, 6.6, 8.3], "r²SCAN+rVV10": [1.63, 1.63, 2.2, 5.1, 7.0], "optB88-vdW": [1.51, 1.51, 3.5, 6.1, 7.9], "RPBE": [0.21, 0.21, 13.0, 13.1, 13.1], "log10_prefactor": 19.4}, {"step": "cyclo[C(CHCH3)CHCHCHCH]* → cyclo[C(CHCH3)CHCHCHCH](g)", "rev-vdW-DF2": [2.21, 2.21, -4.0, 0.0, 2.8], "r²SCAN+rVV10": [2.45, 2.45, -6.5, -2.1, 1.0], "optB88-vdW": [2.22, 2.22, -4.1, -0.1, 2.7], "RPBE": [0.88, 0.88, 10.2, 11.7, 12.7], "log10_prefactor": 19.4}, {"step": "Ni* → Ni(s)", "reaction_energy_eV": {"rev-vdW-DF2": 0.28, "r²SCAN+rVV10": 0.28, "optB88-vdW": 0.23, "RPBE": 0.4}}, {"step": "1/2 Ni(s) + Si* → 1/2 NiSi2(s)", "times": "2", "reaction_energy_eV": {"rev-vdW-DF2": -0.59, "r²SCAN+rVV10": -0.73, "optB88-vdW": -0.47, "RPBE": -0.49}}]}, {"dose": "Si2H6", "sum": "Si2H6(g) → 3 H2(g) + 2 Si*", "steps": [{"step": "Si2H6(g) → Si2H6*", "rev-vdW-DF2": [-0.36, 0.0, 5.0, 5.0, 4.9], "r²SCAN+rVV10": [-0.35, 0.0, 5.0, 5.0, 4.9], "optB88-vdW": [-0.44, 0.0, 5.0, 5.0, 4.9], "RPBE": [0.2, 0.2, 0.2, 0.8, 1.3]}, {"step": "Si2H6* → SiH3SiH2* + H*", "rev-vdW-DF2": [-0.76, 0.55, 7.0, 7.9, 8.5], "r²SCAN+rVV10": [-0.98, 0.57, 6.8, 7.7, 8.4], "optB88-vdW": [-0.74, 0.6, 6.5, 7.5, 8.1], "RPBE": [-0.68, 0.67, 5.7, 6.8, 7.6], "bonds_at_the_saddle": "Si–H 1.73 Å", "log10_prefactor": 12.7}, {"step": "SiH3SiH2* → SiH2* + SiH3*", "rev-vdW-DF2": [-0.25, 0.66, 5.1, 6.3, 7.1], "r²SCAN+rVV10": [-0.34, 0.72, 4.4, 5.7, 6.6], "optB88-vdW": [-0.17, 0.77, 3.9, 5.3, 6.3], "RPBE": [-0.1, 0.81, 3.5, 4.9, 6.0], "bonds_at_the_saddle": "Si–Si 2.53 Å", "log10_prefactor": 12.1}, {"step": "SiH3* → SiH2* + H*", "rev-vdW-DF2": [0.04, 0.74, 4.7, 6.0, 6.9], "r²SCAN+rVV10": [-0.04, 0.82, 3.8, 5.2, 6.3], "optB88-vdW": [0.12, 0.84, 3.6, 5.1, 6.1], "RPBE": [0.11, 0.83, 3.7, 5.1, 6.2], "bonds_at_the_saddle": "Si–H 1.59 Å", "log10_prefactor": 12.5}, {"step": "SiH2* → SiH* + H*", "times": "2", "rev-vdW-DF2": [-0.1, 0.39, 9.5, 10.1, 10.5], "r²SCAN+rVV10": [-0.14, 0.42, 9.1, 9.8, 10.3], "optB88-vdW": [-0.12, 0.42, 9.2, 9.9, 10.3], "RPBE": [-0.13, 0.37, 9.7, 10.3, 10.7], "bonds_at_the_saddle": "Si–H 1.98 Å", "log10_prefactor": 13.5}, {"step": "SiH* → Si* + H*", "times": "2", "note": "Its lowest proposed path only rose, with no saddle, so the barrier is a lower bound for that path.", "rev-vdW-DF2": [-0.28, 0.14, 11.8, 12.0, 12.2], "r²SCAN+rVV10": [-0.3, 0.19, 11.3, 11.6, 11.8], "optB88-vdW": [-0.32, 0.14, 11.8, 12.0, 12.2], "RPBE": [-0.33, 0.14, 11.8, 12.0, 12.1], "log10_prefactor": 13.2}, {"step": "2 H* → H2*", "times": "3", "rev-vdW-DF2": [0.52, 1.32, 0.0, 2.3, 3.9], "r²SCAN+rVV10": [0.79, 1.58, -2.8, 0.0, 1.9], "optB88-vdW": [0.54, 1.36, -0.5, 1.9, 3.5], "RPBE": [0.45, 1.36, -0.5, 1.9, 3.5], "bonds_at_the_saddle": "H–H 1.08 Å", "log10_prefactor": 13.9}, {"step": "H2* → H2(g)", "times": "3", "rev-vdW-DF2": [0.05, 0.05, 11.3, 11.2, 11.1], "r²SCAN+rVV10": [0.04, 0.04, 11.4, 11.3, 11.2], "optB88-vdW": [0.06, 0.06, 11.1, 11.1, 11.0], "RPBE": [-0.02, 0.0, 12.0, 11.8, 11.6], "log10_prefactor": 11.6}]}]}, "competing_reactions": {"fastest_steps_of_each_reactant_and_ligand": {"Ni(EtCp)2*": [{"step": "Ni(EtCp)2* → Ni(cyclo[C(CHCH3)CHCHCHCH])(EtCp)* + H*", "values": "as above"}, {"step": "Ni(EtCp)2* → Ni(EtCp)2(g)", "rev-vdW-DF2": [1.56, 1.56, 4.3, 7.1, 8.9], "r²SCAN+rVV10": [1.45, 1.45, 5.4, 8.0, 9.7], "optB88-vdW": [1.65, 1.65, 3.4, 6.2, 8.2], "RPBE": [0.11, 0.11, 13.0, 13.1, 13.1], "log10_prefactor": 20.7}, {"step": "Ni(EtCp)2* → Ni(EtCp)* + (EtCp)*", "note": "Its top isn't a converged saddle, but is held where a learned potential's was.", "rev-vdW-DF2": [-1.87, 0.8, 5.4, 6.8, 7.8], "r²SCAN+rVV10": [-1.85, 0.81, 5.2, 6.7, 7.7], "optB88-vdW": [-1.85, 0.73, 6.1, 7.3, 8.3], "RPBE": [-1.41, 0.77, 5.6, 7.0, 7.9], "log10_prefactor": 13.8}], "Si2H6*": [{"step": "Si2H6* → Si2H6(g)", "rev-vdW-DF2": [0.36, 0.36, 11.8, 12.3, 12.6], "r²SCAN+rVV10": [0.35, 0.35, 11.9, 12.4, 12.7], "optB88-vdW": [0.44, 0.44, 11.0, 11.6, 12.0], "RPBE": [-0.2, 0.0, 13.0, 13.1, 13.1], "log10_prefactor": 15.5}, {"step": "Si2H6* → SiH3SiH2* + H*", "values": "as above"}, {"step": "Si2H6* → 2 SiH3*", "rev-vdW-DF2": [-1.05, 0.83, 3.4, 4.8, 5.9], "r²SCAN+rVV10": [-1.28, 0.86, 3.0, 4.6, 5.6], "optB88-vdW": [-1.03, 0.92, 2.3, 4.0, 5.2], "RPBE": [-0.9, 1.07, 0.8, 2.7, 4.1], "bonds_at_the_saddle": "Si–Si 2.61 Å", "log10_prefactor": 12.1}], "(EtCp)*": [{"step": "(EtCp)* → cyclo[C(CHCH3)CHCHCHCH]* + H*", "rev-vdW-DF2": [-0.36, 0.75, 5.7, 6.8, 7.6], "r²SCAN+rVV10": [-0.5, 0.72, 5.9, 7.0, 7.8], "optB88-vdW": [-0.33, 0.8, 5.1, 6.3, 7.2], "RPBE": [-0.09, 0.98, 3.2, 4.7, 5.9], "bonds_at_the_saddle": "C–H 1.56 Å", "log10_prefactor": 13.3}]}, "the_precursor_alone": {"about": "One dose and purge of the precursor on the clean face at 400 °C, in rev-vdW-DF2's simulation.", "gases_given_off_less_taken_up_per_nm2": {"cyclo[C(CHCH3)CHCHCHCH](g)": 1600, "Ni(EtCp)2(g)": -820, "H2(g)": 770, "EtCpH(g)": 52, "cyclo[C(CH2CH3)CH2CH2CH2CH](g)": 0.013}, "left_on_each_nm2": {"Ni*": 16, "cyclo[C(CHCH)CCCHCH]*": 0.065}, "one_of_its_routes": "Ni(EtCp)2(g) → Ni(s) + 2 cyclo[C(CHCH3)CHCHCHCH](g) + H2(g)", "steps": [{"step": "Ni(EtCp)2(g) → Ni(EtCp)2*", "values": "as above"}, {"step": "Ni(EtCp)2* → Ni(cyclo[C(CHCH3)CHCHCHCH])(EtCp)* + H*", "values": "as above"}, {"step": "Ni(cyclo[C(CHCH3)CHCHCHCH])(EtCp)* → Ni(EtCp)* + cyclo[C(CHCH3)CHCHCHCH]*", "values": "as above"}, {"step": "Ni(EtCp)* → Ni(cyclo[C(CHCH3)CHCHCHCH])* + H*", "rev-vdW-DF2": [-0.09, 0.93, 5.0, 6.5, 7.6], "r²SCAN+rVV10": [-0.2, 0.99, 4.4, 6.0, 7.2], "optB88-vdW": [-0.13, 0.92, 5.1, 6.6, 7.7], "RPBE": [0.06, 0.94, 4.9, 6.4, 7.5], "bonds_at_the_saddle": "C–H 1.63 Å", "log10_prefactor": 14.7}, {"step": "Ni(cyclo[C(CHCH3)CHCHCHCH])* → Ni* + cyclo[C(CHCH3)CHCHCHCH]*", "rev-vdW-DF2": [0.05, 0.06, 11.7, 11.8, 11.9], "r²SCAN+rVV10": [0.06, 0.09, 11.4, 11.6, 11.7], "optB88-vdW": [0.06, 0.07, 11.7, 11.8, 11.9], "RPBE": [0.02, 0.07, 11.6, 11.7, 11.8], "bonds_at_the_saddle": "Ni–C 2.65 Å", "log10_prefactor": 12.4}, {"step": "cyclo[C(CHCH3)CHCHCHCH]* → cyclo[C(CHCH3)CHCHCHCH](g)", "times": "2", "values": "as above"}, {"step": "2 H* → H2*", "values": "as above"}, {"step": "H2* → H2(g)", "values": "as above"}, {"step": "Ni* → Ni(s)", "values": "as above"}]}, "by_thermodynamics": {"about": "Each reactant's most favourable overall reaction by itself or with the film, whatever its rate, among the calculated solids and this network's gases, by rev-vdW-DF2's free energy at 300 °C.", "Ni(EtCp)2": {"reaction": "15 NiSi2(s) + Ni(EtCp)2(g) → 16 NiSi(s) + 14 SiC(s) + 9 H2(g)", "electronic energy, and free energy at 200, 300 and 400 °C with each gas at 1 bar, in eV": {"rev-vdW-DF2": [-9.61, -14.82, -15.48, -16.17], "r²SCAN+rVV10": [-8.69, -13.9, -14.57, -15.25], "optB88-vdW": [-11.06, -16.27, -16.93, -17.62], "RPBE": [-4.65, -9.86, -10.52, -11.21]}, "agreement": "The functionals agree on the sign at 300 °C, where they differ by up to 6.41 eV, or 45% of its mean size."}, "Si2H6": {"reaction": "Si2H6(g) → 2 Si(s) + 3 H2(g)", "electronic energy, and free energy at 200, 300 and 400 °C with each gas at 1 bar, in eV": {"rev-vdW-DF2": [-0.58, -1.56, -1.74, -1.92], "r²SCAN+rVV10": [-0.48, -1.46, -1.64, -1.82], "optB88-vdW": [-0.52, -1.49, -1.67, -1.86], "RPBE": [-0.12, -1.1, -1.28, -1.46]}, "agreement": "The functionals agree on the sign at 300 °C, where they differ by up to 0.46 eV, or 29% of its mean size."}}, "decomposition_in_the_gas": {"method": "Single points in Gaussian bases in our DFT code, on PBE0-D3(BJ) structures, for the single steps that a search with the learned potential OrbMol-v2 found likeliest. Saddles have transition-state theory's rates, and bonds that break without one a ceiling, from rejoining at every collision. The rates are for 10 Pa of the vapour in 100 Pa of N2, and are forward ones alone, so less is lost where the products rejoin. Surfaces, chains and routes of several steps aren't counted, and can be far faster. Against 5 measured rates of silanes' and aluminium alkyls' eliminations at high pressure, the rates were off by a mean factor of 18.1 in ωB97M-V, 19.8 in PBE0-D3(BJ) and 86.0 in r²SCAN-D4. As free-energy barriers, in ωB97M-V, 8 differences between them of over 0.2 eV (0.68 on average) were 29% off, and 100% had the right sign. So ωB97M-V missed our pass mark (tenfold, with differences under 50% off and 85% right in sign). No transition metal's rate was checked, nor the slowing at low pressure. These rates aren't in the simulation.", "Ni(EtCp)2": {"fastest_at_400_°C": "Ni(EtCp)2 → NiH(EtCp) + cyclo[C(CHCH3)CHCHCHCH]", "log10 of a ceiling on the calculated channels' forward rate per second at 200, 300 and 400 °C": {"ωB97M-V": [-12.8, -8.1, -4.6], "PBE0-D3(BJ)": [-11.4, -7.0, -3.7], "r²SCAN-D4": [-8.5, -4.0, -0.8], "ωB97M(2)": [-11.2, -6.0, -2.4]}}, "Si2H6": {"fastest_at_400_°C": "Si2H6 → SiH4 + SiH2", "doubts": ["Some of these results are doubtful; see the notes after them."], "log10 of the calculated channels' forward rate per second at 200, 300 and 400 °C": {"ωB97M-V": [-7.6, -3.8, -1.2], "PBE0-D3(BJ)": [-9.8, -5.4, -2.5], "r²SCAN-D4": [-9.9, -5.5, -2.6], "ωB97M(2)": [-8.0, -4.1, -1.5], "CCSD(T)": [-8.0, -4.1, -1.5]}, "notes_on_the_results": {"doubts": ["This molecule is one of the check's. At 327 °C and high pressure, ωB97M-V's rate for single molecules is 25 times too fast."]}}}}, "simulated_growth": {"about": "Simulated every 25 °C. Growth is the metal's atoms a nm² in the last cycle, and counts from 0.15. It's unlimited, as in chemical vapour deposition, if it's over 30 or if a dose of the precursor by itself still deposits over a quarter as much after 200 to 1,900 s of it, on the shared steps, which lack any traps or routes that this cycle's add. That deposit may then still be changing, by tenfold or more. What one reactant deposits otherwise is named at about that share, and etching is a net loss of the metal. Such rates assume an endless supply of gas. Self-limited growth needn't be saturated, since the cycle may clear the residues that stop a reactant by itself. A window is where growth is self-limited, the metal's share of the deposit is within 9 at.% of the film's, the precursor doesn't go on depositing with its residues, and no foreign solid is named. One is named only if it's favoured at the end of every dose (in unlimited growth, of the precursor's), among the elements and the incomplete set of compounds, nearly all binary, that were calculated. The face also has to hold over one atom a nm² of each of its foreign elements, even if only in whole ligands, so a solid may be favoured within a window too. Of several, the one that gains most for each of its atoms is named, though another may be more stable. Where the cycles swing, and no solid passes that test in all of them, one that passes it in over half of them is named. Wherever growth passed those tests as self-limited, up to five cycles were also run with the precursor's dose 100 times as long, and likewise with that of any co-reactant with Al or Zn. The precursor's part of a deposit is its metal, and that co-reactant's is all the rest. Unless that part was then under 4.5 atoms a nm², or under 7.5 times the usual growth, whole runs followed with the dose 10 and 100 times as long, and one that swings gives its mean. A rise from one length to the next is steep if each usual dose's length adds over 0.15 atoms a nm², and over a quarter of the usual growth. Growth doesn't count as self-limited where that part passes 45 atoms a nm² (80 for the precursor on a metal, with a co-reactant of Si or B, or with one of Al or Zn where the precursor alone deposits under 0.15) with or after a steep rise, even if it then levels off. Where the hundredfold dose gave under 45, but over 13.5 and over 22.5 times the usual growth, a dose 1,000 times as long was run too, which counts only if its own rise is steep. All those runs start from the clean face, which a longer dose can poison sooner, so a rise can be missed. The amounts are given up to 400 °C, and not for the further runs. All four functionals put every checked deposition from a halide, a carbonyl or RuO4 too far uphill, by about half of its enthalpy's mean size, so a lack of growth, or etching, may be false even where they agree.", "doubt": "Any metal from the precursor by itself grows at this compound face's rates, though it would soon cover the face, so such growth may be false. The precursor's carbon has no sink in the model's main runs, so any that stays shuts the face, and limits the growth by assumption. A lack of deposition by the precursor alone, or a window's upper end, is therefore no sign that it's stable. In the other limit, if its carbon can also become graphite with no barrier, which may be too easy, the precursor alone first goes on depositing at 150 °C in rev-vdW-DF2. Only bare C atoms and chains become graphite, so any other fragments can jam the face, and delay that by over 100 K. Growth counts as self-limited at 500 to 550 °C in r²SCAN+rVV10, though it's unlimited at a lower temperature. Only thresholds tell the two apart, so it may still rise in step with the dose. In rev-vdW-DF2 at 225 to 350 °C a dose converts or removes nearly all of the main solid in the one layer within reach, so with a deeper reach it might go on. Near or below the simulated amounts of Ni*, DFT's layers rebuild the face or react, so their saturation is unsure, and a real face may go on reacting.", "rev-vdW-DF2": {"outcomes": {"50 °C": "no growth of NiSi2", "75 to 150 °C": "self-limited growth", "175 to 200 °C": "growth; the deposit rises steeply with a longer dose of Ni(EtCp)2, to several layers", "225 to 250 °C": "unlimited growth; a dose converts or removes nearly all of the main solid within reach, so the amounts may depend on that assumed depth", "275 to 300 °C": "unlimited growth, with solid C favoured; a dose converts or removes nearly all of the main solid within reach, so the amounts may depend on that assumed depth", "325 °C": "unlimited growth; a dose converts or removes nearly all of the main solid within reach, so the amounts may depend on that assumed depth", "350 °C": "unlimited growth, with solid C favoured; a dose converts or removes nearly all of the main solid within reach, so the amounts may depend on that assumed depth", "375 °C": "unlimited growth", "400 to 425 °C": "unlimited growth, off the film's composition", "450 °C": "unlimited growth, off the film's composition, with solid C favoured", "475 to 550 °C": "unlimited growth, off the film's composition, with solid C favoured; a dose converts or removes nearly all of the main solid within reach, so the amounts may depend on that assumed depth", "575 to 650 °C": "unlimited growth, with solid C favoured; a dose converts or removes nearly all of the main solid within reach, so the amounts may depend on that assumed depth"}, "°C": [100, 150, 200, 250, 300, 350, 400], "Ni in a cycle": [1.5, 1.7, 12, 66, 130, 300, 790], "Si in a cycle": [2.7, 3.4, 23, 130, 260, 570, 1100], "Ni from the precursor alone, with no sink for its carbon": [0.02, 0.21, 2.0, 13, 68, 270, 760], "Ni from the precursor alone, if its residues can form solids, and its carbon graphite, with no barrier": [0.02, 0.21, 2.0, 13, 68, 270, 750], "atoms a nm² in a cycle with longer doses of Ni(EtCp)2": {"125 °C": {"times as long": [1, 10, 100, 1000], "Ni": [0.56, 4.8, 22, 50], "Si": [1.1, 7.2, 14, 14]}, "150 °C": {"times as long": [1, 10, 100, 1000], "Ni": [1.7, 11, 40, 190], "Si": [3.4, 17, 34, 33]}, "175 °C": {"times as long": [1, 10, 100], "Ni": [4.6, 33, 86], "Si": [9.2, 49, 73]}, "200 °C": {"times as long": [1, 10, 100], "Ni": [12, 51, 210], "Si": [23, 92, 160]}}, "still_changing_in_the_last_cycle": "125 °C", "C left in broken ligands by its first dose": [18, 17, 15, 14, 7.8, 2.4, 0.48], "at_50_°C_where_the_cycles_give_no_growth": {"left_on_each_nm2": {"H*": 7.9, "SiH3*": 3.4, "cyclo[C(CHCH3)CHCHCHCH]*": 2.6}, "most_limiting_step": "cyclo[C(CHCH3)CHCHCHCH]* + H* → (EtCp)*, in the dose and purge of Ni(EtCp)2. Its barrier on the bare face is 1.11 eV. Made ten times faster both ways, it raises the growth a few cycles later from 0.068 to 0.13, the most of 11 tried that pile up no residue. Over the last 20 of 200 more cycles the mean growth is 0.46 with that haste, and 0.091 without."}}, "r²SCAN+rVV10": {"outcomes": {"50 to 75 °C": "no growth of NiSi2", "100 to 125 °C": "self-limited growth", "150 °C": "self-limited growth, off the film's composition", "175 to 250 °C": "self-limited growth", "275 to 300 °C": "growth; the deposit rises steeply with a longer dose of Ni(EtCp)2, to several layers", "325 °C": "growth; a dose converts or removes nearly all of the main solid within reach, so the amounts may depend on that assumed depth; the deposit rises steeply with a longer dose of Ni(EtCp)2, to several layers", "350 to 475 °C": "unlimited growth, with solid C favoured; a dose converts or removes nearly all of the main solid within reach, so the amounts may depend on that assumed depth", "500 to 550 °C": "self-limited growth, with solid SiC favoured", "575 to 650 °C": "unlimited growth, with solid SiC favoured"}, "°C": [100, 150, 200, 250, 300, 350, 400], "Ni in a cycle": [0.31, 3.5, 3.4, 2.9, 11, 50, 95], "Si in a cycle": [0.46, 4.4, 6.9, 5.7, 23, 100, 190], "Ni from the precursor alone, with no sink for its carbon": [0, 0.0096, 0.02, 0.14, 1.1, 6.1, 22], "Ni from the precursor alone, if its residues can form solids, and its carbon graphite, with no barrier": [0, 0.0096, 0.02, 0.14, 1.1, 6.1, 22], "atoms a nm² in a cycle with longer doses of Ni(EtCp)2": {"225 °C": {"times as long": [1, 10, 100], "Ni": [2.4, 7.2, 30], "Si": [4.8, 14, 28]}, "250 °C": {"times as long": [1, 10, 100], "Ni": [2.9, 16, 44], "Si": [5.7, 32, 54]}, "275 °C": {"times as long": [1, 10, 100], "Ni": [5.4, 40, 72], "Si": [11, 81, 100]}, "300 °C": {"times as long": [1, 10, 100], "Ni": [11, 74, 130], "Si": [23, 150, 190]}, "325 °C": {"times as long": [1, 10, 100], "Ni": [25, 100, 280], "Si": [50, 200, 340]}}, "still_changing_in_the_last_cycle": "475 to 575 °C", "C left in broken ligands by its first dose": [18, 18, 18, 15, 11, 5.6, 5.2], "at_75_°C_where_the_cycles_give_no_growth": {"left_on_each_nm2": {"H*": 7.9, "cyclo[C(CHCH3)CHCHCHCH]*": 2.6, "SiH3*": 1.2}, "most_limiting_step": "Si2H6* → SiH3SiH2* + H*, in the dose and purge of Si2H6. Its barrier on the bare face is 0.57 eV. Made ten times faster both ways, it raises the growth a few cycles later from 0.064 to 0.12, the most of 12 tried that pile up no residue. Over the last 20 of 200 more cycles the mean growth is 0.13 with that haste, and 0.065 without."}}, "optB88-vdW": {"outcomes": {"50 °C": "no growth of NiSi2", "75 to 100 °C": "self-limited growth, off the film's composition", "125 °C": "self-limited growth; a dose converts or removes nearly all of the main solid within reach, so the amounts may depend on that assumed depth", "150 °C": "growth; the deposit rises steeply with a longer dose of Ni(EtCp)2, to several layers", "175 to 250 °C": "unlimited growth; a dose converts or removes nearly all of the main solid within reach, so the amounts may depend on that assumed depth", "275 °C": "unlimited growth, with solid C favoured; a dose converts or removes nearly all of the main solid within reach, so the amounts may depend on that assumed depth", "300 °C": "unlimited growth; a dose converts or removes nearly all of the main solid within reach, so the amounts may depend on that assumed depth", "325 to 500 °C": "unlimited growth, off the film's composition", "525 to 600 °C": "unlimited growth, off the film's composition, with solid C favoured; a dose converts or removes nearly all of the main solid within reach, so the amounts may depend on that assumed depth", "625 to 650 °C": "unlimited growth, with solid C favoured; a dose converts or removes nearly all of the main solid within reach, so the amounts may depend on that assumed depth"}, "°C": [100, 150, 200, 250, 300, 350, 400], "Ni in a cycle": [4.2, 4.2, 20, 72, 230, 770, 2100], "Si in a cycle": [4.3, 8.1, 40, 130, 330, 890, 2100], "Ni from the precursor alone, with no sink for its carbon": [0.098, 0.92, 7.1, 44, 200, 740, 2000], "Ni from the precursor alone, if its residues can form solids, and its carbon graphite, with no barrier": [0.098, 0.92, 7.1, 44, 200, 740, 2000], "atoms a nm² in a cycle with longer doses of Ni(EtCp)2": {"125 °C": {"times as long": [1, 10, 100], "Ni": [2.7, 9.2, 31], "Si": [3.9, 9.2, 15]}, "150 °C": {"times as long": [1, 10, 100], "Ni": [4.2, 23, 86], "Si": [8.1, 24, 36]}}, "C left in broken ligands by its first dose": [24, 17, 13, 13, 7.0, 1.6, 0.19], "at_50_°C_where_the_cycles_give_no_growth": {"left_on_each_nm2": {"H*": 7.8, "cyclo[C(CHCH3)CHCHCHCH]*": 3.5, "SiH3*": 3.5, "cyclo[C(CH2CH3)(SiH)CHCHCHCH]*": 0.43}, "most_limiting_step": "(EtCp)* + H* → EtCpH*, in the dose and purge of Si2H6. Its barrier on the bare face is 0.93 eV. Made ten times faster both ways, it raises the growth a few cycles later from 0.014 to 0.036, the most of 11 tried that pile up no residue. Over the last 20 of 200 more cycles the mean growth is 0.33 with that haste, and 0.019 without."}}, "RPBE": {"outcomes": {"50 to 650 °C": "no growth of NiSi2"}, "°C": [100, 150, 200, 250, 300, 350, 400], "Ni in a cycle": [0, 0, 0, 0, 0, 0, 0], "Si in a cycle": [0, 0, 0, 0, 0, 0, 0], "Ni from the precursor alone, with no sink for its carbon": [0, 0, 0, 0, 0, 0, 0], "Ni from the precursor alone, if its residues can form solids, and its carbon graphite, with no barrier": [0, 0, 0, 0, 0, 0, 0], "still_changing_in_the_last_cycle": "500 °C", "C left in broken ligands by its first dose": [0, 0, 0, 0, 0, 0, 0], "at_400_°C_where_the_cycles_give_no_growth": {"left_on_each_nm2": {"Si*": 1.5}, "most_limiting_step": "Ni(EtCp)2* → Ni(cyclo[C(CHCH3)CHCHCHCH])(EtCp)* + H*, in the dose and purge of Ni(EtCp)2. Its barrier on the bare face is 0.62 eV. Made ten times faster both ways, it raises the growth a few cycles later from 1.4e-05 to 0.00012, the most of 12 tried that pile up no residue. Over the last 20 of 200 more cycles the mean growth is 0.00012 with that haste, and 1.5e-05 without."}}, "rev-vdW-DF2, if every adsorbate crowds every other": {"50 to 150 °C": "no growth of NiSi2", "175 °C": "self-limited growth, off the film's composition", "200 °C": "self-limited growth; a dose converts or removes nearly all of the main solid within reach, so the amounts may depend on that assumed depth", "225 °C": "self-limited growth, off the film's composition; a dose converts or removes nearly all of the main solid within reach, so the amounts may depend on that assumed depth", "250 to 275 °C": "unlimited growth; a dose converts or removes nearly all of the main solid within reach, so the amounts may depend on that assumed depth", "300 °C": "self-limited growth, off the film's composition; a dose converts or removes nearly all of the main solid within reach, so the amounts may depend on that assumed depth", "325 to 350 °C": "unlimited growth, off the film's composition; a dose converts or removes nearly all of the main solid within reach, so the amounts may depend on that assumed depth", "375 to 650 °C": "no growth of NiSi2"}}, "one_simulated_cycle": {"about": "Cycle 42 of rev-vdW-DF2's simulation at 150 °C, on each nm². Only the largest amounts are given.", "doses": [{"dose": "Ni(EtCp)2", "gases_given_off_less_taken_up": {"Ni(EtCp)2(g)": -1.7, "cyclo[C(CHCH3)CHCHCHCH](g)": 1.4, "H2(g)": 1.0, "EtCpH(g)": 0.71, "cyclo[C(CH2CH3)CH2CH2CH2CH](g)": 0.14}, "left_after_its_purge": {"Si*": 11, "H*": 3.6, "cyclo[C(CHCH3)CHCHCHCH]*": 2.3}, "change_in_solids": {"NiSi2(s)": 1.7}}, {"dose": "Si2H6", "gases_given_off_less_taken_up": {"H2(g)": 3.1, "Si2H6(g)": -1.7, "cyclo[C(CH2CH3)CH2CH2CH2CH](g)": 0.63, "EtCpH(g)": 0.55}, "left_after_its_purge": {"Si*": 14, "H*": 4.2, "cyclo[C(CHCH3)CHCHCHCH]*": 1.1}, "change_in_solids": {}}]}, "simulated_window_up_to_400_°C": {"rev-vdW-DF2": "75 to 150 °C", "r²SCAN+rVV10": "100 to 125 and 175 to 250 °C", "optB88-vdW": "125 °C", "RPBE": "none", "agreement": "The functionals disagree on whether there is one.", "rev-vdW-DF2, if every adsorbate crowds every other": "200 °C", "what the precursor's own deposition leaves of each window if its carbon can also become graphite with no barrier": {"rev-vdW-DF2": "75 to 150 °C", "r²SCAN+rVV10": "100 to 125 and 175 to 250 °C", "optB88-vdW": "125 °C"}, "self-limited growth, without the window's other conditions": {"rev-vdW-DF2": "75 to 150 °C", "r²SCAN+rVV10": "100 to 250 °C", "optB88-vdW": "75 to 125 °C", "RPBE": "none"}}}